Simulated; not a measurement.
{"formula": "Hg4Te3S", "space_group": "R3m", "property": "relaxed structure and formation energy", "method": {"name": "r²SCAN+rVV10", "program": "our DFT code", "known_error": "On compounds with a large volume per atom in our tests, it missed measured formation enthalpies by 0.06 eV per atom and volumes by 1.7% on average. Its competing phases and elements may have used any of our builds. Put on one zero, their energies agreed within 0.13 meV per atom in nine of ten, but about one magnetic run in fifty ended in another state."}, "notes": ["A learned potential took the relaxation's first steps, and DFT finished it. No distortion of lower symmetry was looked for, except any that an order of spins or orbitals brings, so the crystal may be unstable against one.", "The values with spin–orbit coupling rest on a further run, with no atom moved. All the others leave it out. In our tests on six compounds, our DFT code and VASP differed by 0.01 eV per atom on average in the coupling's effect on the formation energy.", "The hull is built from a list of measured and predicted phases of these elements, in the same method. Most of those were relaxed by a learned potential and then loosely by DFT, which in a few left the potential's cell as it was.", "A label such as Hg1 counts that element's sites, in the structure's order.", "The formation energy is relative to solid Hg, trigonal Te and orthorhombic S₈.", "Our list of phases has no other structure of this formula, so none was compared."], "caution": "Some of these results are doubtful; see the notes after them.", "values": {"formation_energy_eV_per_atom": -0.14, "energy_above_hull_meV_per_atom": 41, "cohesive_energy_eV_per_atom": 1.84, "band_gap_eV": 0.0, "states_at_fermi_level_per_eV_per_atom": 0.03, "unenhanced_sommerfeld_coefficient_mJ_per_K2_per_mol_of_atoms": 0.07, "density_g_per_cm3": 7.81, "volume_Å3_per_atom": 32.36, "magnetic_order": "none", "formation_energy_with_spin_orbit_eV_per_atom": -0.157, "band_gap_with_spin_orbit_eV": 0.0, "states_at_fermi_level_with_spin_orbit_per_eV_per_atom": 0.02, "dimensions_of_bonding": 3, "is_polar": true, "nearest_neighbours_Å": {"Hg–S": 2.55, "Hg–Te": 2.8}, "neighbours": {"Hg1": "3 S at 2.68 Å and 1 Te at 2.83 Å [HgS₃Te, with angles of 104 and 115°]", "Hg2 and Hg3": "4 Te at 2.80 Å [HgTe₄ tetrahedron]", "Hg4": "1 S at 2.55 Å and 3 Te at 2.80 Å [HgSTe₃ tetrahedron]", "Te1, Te2 and Te3": "4 Hg at 2.80 to 2.83 Å", "S": "4 Hg (1 at 2.55 and 3 at 2.68 Å)"}, "lowest_mixture_of_other_formulas": [{"formula": "HgTe", "space_group": "F-43m", "share_of_atoms": 0.75, "formation_energy_eV_per_atom": -0.161, "structure_is_from": "the Materials Project"}, {"formula": "HgS", "space_group": "P3_221", "share_of_atoms": 0.25, "formation_energy_eV_per_atom": -0.242, "structure_is_from": "the Materials Project"}], "energy_above_that_mixture_meV_per_atom": 41}, "structure": {"cell": {"a": 4.507, "c": 44.152}, "sites": [["Hg", "3a", 0, 0, 0], ["Hg", "3a", 0, 0, 0.2458], ["Hg", "3a", 0, 0, 0.492], ["Hg", "3a", 0, 0, 0.7386], ["Te", "3a", 0, 0, 0.1824], ["Te", "3a", 0, 0, 0.4287], ["Te", "3a", 0, 0, 0.9359], ["S", "3a", 0, 0, 0.6809]], "relaxed_in": "r²SCAN+rVV10", "before_relaxation": {"source": "a calculated one from the Alexandria database", "space_group": "R3m", "cell": {"a": 4.592, "c": 44.948}, "sites": [["Hg", "3a", 0, 0, 0], ["Hg", "3a", 0, 0, 0.2463], ["Hg", "3a", 0, 0, 0.4926], ["Hg", "3a", 0, 0, 0.7393], ["Te", "3a", 0, 0, 0.1828], ["Te", "3a", 0, 0, 0.4293], ["Te", "3a", 0, 0, 0.936], ["S", "3a", 0, 0, 0.6817]]}}, "notes_on_the_results": {"notes": ["The states at the Fermi level are averaged over about 0.1 eV. Its bands overlap so little that this average may be what gives it most of them, so they and the Sommerfeld coefficient are only rough.", "Through its 1 Te and 3 S, Hg1 shares corners with 12 Hg (Hg–S/Te–Hg 104 to 115°). Through their 4 Te, Hg2 and Hg3 each share corners with 12 Hg (Hg–Te–Hg 107 to 112°). Through its 3 Te and 1 S, Hg4 shares corners with 12 Hg (Hg–S/Te–Hg 104 to 112°).", "The relaxed crystal is itself among the listed phases, one from Alexandria.", "No lower state came from starting with parallel spins.", "Any gap is under 0.05 eV, as the valence and conduction bands touch or nearly do.", "With spin–orbit coupling any gap is at most 0.03 eV.", "Its bands, in r²SCAN+rVV10, touch or overlap only slightly, and that functional can close a real gap."]}, "run_times": {"relaxation_and_ground_state": ["The learned potential PET-MAD, first guess at the structure, which DFT may not use (8 atoms): 12 s on 4 vCPUs (AMD EPYC).", "Our DFT code, r²SCAN+rVV10 single point, 5 runs (8 atoms): from 12 s (128 k-points, light settings) to 26 s (432 k-points) on 4 vCPUs (AMD EPYC), summing to 89 s.", "Our DFT code, r²SCAN+rVV10 relaxation (8 atoms, 128 k-points, 5 steps): 9 s on 16 vCPUs (AMD EPYC).", "Our DFT code, r²SCAN+rVV10 single point with band energies, 2 runs (8 atoms, 196 k-points): 18 s (bands at 104 k-points) and 37 s (bands at 338 k-points) on 16 vCPUs.", "Our DFT code, r²SCAN+rVV10 single point with band energies, 2 runs (8 atoms, 196 k-points): 21 s (bands at 7 k-points) and 23 s (bands at 10 k-points) on 4 vCPUs (AMD EPYC).", "Our DFT code, r²SCAN+rVV10 single point with density of states (8 atoms, 100 k-points, 800-point k-mesh for the density of states): 18 s on 16 vCPUs (AMD EPYC).", "Our DFT code, r²SCAN+rVV10+SOC single point with density of states (8 atoms, 100 k-points, 800-point k-mesh for the density of states): 97 s on 16 vCPUs (AMD EPYC).", "Our DFT code, r²SCAN+rVV10+SOC single point with band energies (8 atoms, 100 k-points, bands at 10 k-points): 17 s on 16 vCPUs (AMD EPYC).", "Together these used 62 vCPU-minutes."]}}